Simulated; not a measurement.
{"material": "YAu on SiGe(110)", "family": "metallic compounds on silicon and germanium", "design": {"semiconductor": "SiGe", "face": "(110)", "contact": "YAu"}, "name": "YAu on SiGe(110)", "semiconductor": "SiGe", "semiconductor_face": "(110)", "contact": "YAu", "contact_structure": "relaxed from COD 1510318", "contact_space_group": "Pm-3m", "spin": "none, so any magnetic order is left out", "terminating_element": null, "segregated_element": null, "method": "Periodic cells of alternating semiconductor and contact, each with two interfaces and its own orientation of the contact, which takes the strain. The learned potential PET-MAD chose each cell's endings and arrangement. Our DFT code then relaxed all but the semiconductor's middle in r²SCAN (PAW, 480 eV). A barrier joins r²SCAN's Fermi level to the bulk's HSE06 band edges through the electrostatic potential in that middle, with spin–orbit coupling in the valence edge. It and the interface energy are means of the cell's two interfaces. The interface energy is against the bulk semiconductor and the strained contact, whose strain energy is the learned potential's, at the chemical potentials given, which are in the middle of any range that is left free, and against the pure element for any added atoms. That with no reservoir has each cell at the potentials that favour it least, of those that the two crystals allow. A relaxation has settled once its forces are under 0.12 eV/Å and the next step promises under 0.03 eV, or once they are under 0.35 eV/Å and two steps have gained under 0.03 eV.", "check_against_measurements": {"summary": "This method failed its comparison with measurements on such contacts. Against published barriers of 12 compound contacts on Si and Ge, half of them sputtered nitrides and most with one reading, it was 0.30 eV off (root mean square). The difference between two contacts was 0.36 eV off, which is worse than the 0.26 eV of predicting none, and had the right sign in only 7 of 18 pairs that differ by 0.2 eV or more. Three of the nitrides, including the worst miss, had an amorphous layer at the interface, which the calculation lacks, but it fails without them too. SiGe and interface energies are unchecked. So these values are this method's, and aren't known to be a real contact's.", "properties": {}}, "notes": ["every interface is clean and at 0 K; the search lets the outer 3 to 4 Å of each crystal mix, which for a reactive metal can take up most or all of the contact, as that may be only 11 Å thick", "the search is short and can miss the lowest arrangement, and the barriers have no image lowering or band bending", "the k-mesh is shifted to leave out the zone's centre, so states at a band's very edge aren't sampled; a negative barrier means that the Fermi level lies in the band, and its size is rough", "VASP supplied the band edges' small steps from the k-mesh to the true extrema, and the spin–orbit shift", "SiGe is an ordered crystal, which stands for the alloy with equal parts"], "caution": "Some of these results are doubtful; see the notes after them.", "electron_barrier_eV": 0.66, "hole_barrier_eV": 0.38, "hse06_band_gap_eV": 1.03, "interface_energy_J_per_m2": 0.25, "interface_energy_with_no_reservoir_J_per_m2": 0.56, "values_are": "means over the cells", "cells_without_a_result": 0, "barrier_standard_error_eV": 0.12, "barrier_standard_error_is": "from these cells' scatter", "chemical_potentials_against_the_elements_eV": {"Si": 0.01, "Ge": 0.01, "Y": -0.94, "Au": -0.94}, "cells": [{"contact_face": "(210)", "contact_strains_percent": [3.1, -2.2], "area_angstrom2": 87.0, "formula": "Au21Ge49Si49Y28", "electron_barrier_eV": 0.54, "hole_barrier_eV": 0.49, "interface_energy_J_per_m2": 0.31, "depth_of_the_deepest_atom_whose_bonding_differs_from_the_bulks_angstrom": 4.0, "k_mesh": [4, 2, 1], "largest_force_eV_per_angstrom": 0.101, "relaxation_settled": true, "thickest_mixed_layer_angstrom": 4.6, "contact_atoms": 49, "contact_atoms_over_3.6_angstrom_from_the_semiconductors": 20, "structure_from_the_learned_potential": {"lattice_angstrom": [[7.841, 0.0, 0.0], [0.0, 11.089, 0.0], [0.087, 5.54, 37.178]], "species": ["Y", "Y", "Y", "Au", "Au", "Au", "Y", "Y", "Y", "Au", "Au", "Au", "Ge", "Si", "Y", "Y", "Si", "Ge", "Si", "Y", "Y", "Y", "Si", "Si", "Ge", "Ge", "Ge", "Si", "Si", "Ge", "Si", "Ge", "Ge", "Si", "Ge", "Si", "Si", "Ge", "Si", "Si", "Si", "Si", "Ge", "Ge", "Ge", "Ge", "Si", "Si", "Si", "Si", "Ge", "Ge", "Ge", "Ge", "Si", "Si", "Si", "Si", "Ge", "Ge", "Ge", "Ge", "Si", "Si", "Si", "Si", "Ge", "Ge", "Ge", "Ge", "Si", "Si", "Si", "Si", "Ge", "Ge", "Ge", "Ge", "Si", "Si", "Si", "Si", "Ge", "Ge", "Ge", "Ge", "Si", "Si", "Si", "Si", "Ge", "Ge", "Ge", "Ge", "Ge", "Si", "Ge", "Si", "Ge", "Si", "Si", "Ge", "Y", "Ge", "Si", "Ge", "Ge", "Ge", "Y", "Y", "Si", "Si", "Si", "Si", "Si", "Y", "Ge", "Ge", "Y", "Ge", "Au", "Au", "Au", "Y", "Y", "Y", "Au", "Au", "Au", "Y", "Y", "Y", "Au", "Au", "Au", "Y", "Y", "Y", "Au", "Au", "Au", "Y", "Y", "Y", "Au", "Au", "Au"], "cartesian_positions_angstrom": [[4.573, 7.08, -16.144], [4.581, 10.746, -16.005], [4.508, 3.468, -15.852], [7.002, 8.978, -16.006], [6.994, 5.369, -15.802], [6.914, 1.548, -15.745], [1.072, 10.802, -14.557], [1.2, 7.218, -14.46], [0.99, 3.457, -14.444], [3.327, 1.431, -13.903], [3.441, 5.497, -13.844], [3.96, 8.666, -13.745], [6.074, 2.746, -13.384], [6.669, 8.707, -13.554], [5.81, 0.015, -12.278], [6.116, 5.927, -12.658], [2.959, 10.498, -12.273], [1.172, 5.256, -12.162], [0.658, 9.541, -11.844], [3.578, 3.255, -11.672], [2.899, 7.68, -11.193], [7.549, 3.036, -10.873], [3.685, 10.972, -9.934], [7.844, 10.994, -9.966], [5.642, 1.273, -9.735], [1.908, 1.473, -9.868], [5.889, 7.291, -10.01], [0.047, 5.823, -10.022], [4.317, 5.405, -9.888], [2.127, 6.185, -8.872], [5.91, 2.651, -7.807], [7.83, 4.192, -7.981], [3.887, 9.688, -7.862], [1.958, 2.787, -7.865], [7.834, 9.729, -7.888], [1.952, 8.324, -7.84], [5.882, 8.35, -7.88], [3.999, 4.104, -7.845], [0.032, -0.021, -5.894], [-0.015, 5.533, -5.941], [3.914, 0.008, -5.898], [3.92, 5.531, -5.898], [5.872, 6.938, -5.91], [5.913, 1.332, -5.834], [1.957, 6.934, -5.862], [1.96, 1.408, -5.888], [1.96, 2.772, -3.921], [1.96, 8.317, -3.921], [5.881, 2.772, -3.921], [5.881, 8.317, -3.921], [0.0, 9.703, -3.921], [0.0, 4.158, -3.921], [3.921, 9.703, -3.921], [3.921, 4.158, -3.921], [3.921, 5.545, -1.96], [3.921, 0.0, -1.96], [0.0, 5.545, -1.96], [0.0, 0.0, -1.96], [1.96, 1.386, -1.96], [1.96, 6.931, -1.96], [5.881, 1.386, -1.96], [5.881, 6.931, -1.96], [5.881, 8.317, 0.0], [5.881, 2.772, 0.0], [1.96, 8.317, 0.0], [1.96, 2.772, 0.0], [3.921, 4.158, 0.0], [3.921, 9.703, 0.0], [0.0, 4.158, 0.0], [0.0, 9.703, 0.0], [0.0, 0.0, 1.96], [0.0, 5.545, 1.96], [3.921, 0.0, 1.96], [3.921, 5.545, 1.96], [5.881, 6.931, 1.96], [5.881, 1.386, 1.96], [1.96, 6.931, 1.96], [1.96, 1.386, 1.96], [1.96, 2.772, 3.921], [1.96, 8.317, 3.921], [5.881, 2.772, 3.921], [5.881, 8.317, 3.921], [0.0, 9.703, 3.921], [0.0, 4.158, 3.921], [3.921, 9.703, 3.921], [3.921, 4.158, 3.921], [3.97, 5.609, 5.806], [3.867, -0.044, 5.926], [-0.005, 5.482, 5.949], [-0.023, -0.017, 5.918], [1.949, 1.385, 5.851], [1.941, 6.873, 5.826], [5.846, 1.387, 5.94], [5.916, 6.981, 5.914], [7.772, 9.728, 7.929], [2.25, 2.792, 7.785], [4.052, 4.294, 7.758], [5.791, 8.403, 7.88], [3.751, 9.702, 7.945], [1.741, 8.172, 7.813], [5.989, 2.918, 7.886], [0.222, 4.326, 8.096], [0.235, 1.276, 9.009], [3.254, 1.024, 9.424], [1.369, 6.545, 9.572], [3.744, 5.847, 9.612], [5.734, 7.299, 9.946], [5.542, 2.027, 10.176], [1.893, 9.483, 10.435], [6.91, 4.841, 10.958], [1.794, 1.214, 11.517], [7.394, 0.26, 11.639], [3.454, 4.833, 11.751], [0.651, 7.24, 11.795], [1.476, 3.452, 12.053], [5.53, 8.866, 12.39], [3.075, 7.204, 12.473], [3.2, 10.747, 12.748], [4.708, 2.162, 12.901], [5.173, 5.104, 13.468], [6.835, 11.034, 14.036], [7.271, 3.439, 14.005], [7.093, 6.939, 13.98], [1.434, 8.932, 14.256], [1.876, 5.236, 14.333], [1.506, 1.48, 14.478], [3.773, 7.361, 15.362], [3.942, 10.808, 15.339], [3.753, 3.278, 15.637], [6.198, 8.952, 16.166], [6.15, 5.236, 16.167], [6.198, 1.592, 16.306], [0.759, 10.716, 16.774], [0.819, 3.508, 16.765], [0.779, 7.041, 16.67], [3.095, 1.496, 17.798], [3.101, 5.353, 17.872], [3.099, 8.974, 17.764], [5.454, 10.712, 18.744], [5.371, 3.459, 18.686], [5.328, 7.189, 18.883], [7.916, 1.549, 19.191], [7.828, 5.357, 19.161], [7.859, 8.928, 19.243], [2.246, 10.806, 20.409], [2.303, 3.487, 20.324], [2.341, 7.114, 20.392]]}, "structure_relaxed_in_r2scan": {"lattice_angstrom": [[7.841, 0.0, 0.0], [0.0, 11.089, 0.0], [0.05, 5.527, 37.159]], "species": ["Y", "Y", "Y", "Au", "Au", "Au", "Y", "Y", "Y", "Au", "Au", "Au", "Ge", "Si", "Y", "Y", "Si", "Ge", "Si", "Y", "Y", "Y", "Si", "Si", "Ge", "Ge", "Ge", "Si", "Si", "Ge", "Si", "Ge", "Ge", "Si", "Ge", "Si", "Si", "Ge", "Si", "Si", "Si", "Si", "Ge", "Ge", "Ge", "Ge", "Si", "Si", "Si", "Si", "Ge", "Ge", "Ge", "Ge", "Si", "Si", "Si", "Si", "Ge", "Ge", "Ge", "Ge", "Si", "Si", "Si", "Si", "Ge", "Ge", "Ge", "Ge", "Si", "Si", "Si", "Si", "Ge", "Ge", "Ge", "Ge", "Si", "Si", "Si", "Si", "Ge", "Ge", "Ge", "Ge", "Si", "Si", "Si", "Si", "Ge", "Ge", "Ge", "Ge", "Ge", "Si", "Ge", "Si", "Ge", "Si", "Si", "Ge", "Y", "Ge", "Si", "Ge", "Ge", "Ge", "Y", "Y", "Si", "Si", "Si", "Si", "Si", "Y", "Ge", "Ge", "Y", "Ge", "Au", "Au", "Au", "Y", "Y", "Y", "Au", "Au", "Au", "Y", "Y", "Y", "Au", "Au", "Au", "Y", "Y", "Y", "Au", "Au", "Au", "Y", "Y", "Y", "Au", "Au", "Au"], "cartesian_positions_angstrom": [[4.515, 7.086, -16.155], [4.588, 10.751, -16.032], [4.521, 3.516, -15.831], [6.995, 8.996, -15.94], [6.972, 5.353, -15.822], [6.926, 1.582, -15.746], [1.075, 10.852, -14.571], [1.177, 7.241, -14.431], [1.056, 3.503, -14.49], [3.379, 1.417, -13.906], [3.435, 5.527, -13.807], [4.003, 8.682, -13.701], [6.13, 2.739, -13.397], [6.639, 8.664, -13.492], [5.8, 0.01, -12.289], [6.1, 5.911, -12.661], [2.955, 10.52, -12.288], [1.148, 5.235, -12.185], [0.667, 9.562, -11.87], [3.62, 3.255, -11.694], [2.861, 7.66, -11.208], [7.582, 3.014, -10.837], [3.704, 10.956, -9.943], [7.848, 10.998, -9.958], [5.625, 1.296, -9.753], [1.93, 1.459, -9.877], [5.883, 7.26, -9.991], [0.035, 5.816, -10.021], [4.344, 5.377, -9.895], [2.154, 6.17, -8.864], [5.889, 2.662, -7.81], [7.833, 4.196, -7.979], [3.903, 9.7, -7.861], [1.948, 2.76, -7.856], [7.84, 9.727, -7.894], [1.969, 8.334, -7.834], [5.886, 8.345, -7.874], [3.967, 4.11, -7.842], [0.027, -0.023, -5.89], [-0.024, 5.536, -5.93], [3.915, 0.014, -5.894], [3.916, 5.531, -5.891], [5.867, 6.94, -5.904], [5.914, 1.338, -5.836], [1.946, 6.931, -5.872], [1.952, 1.401, -5.879], [1.96, 2.772, -3.921], [1.96, 8.317, -3.921], [5.881, 2.772, -3.921], [5.881, 8.317, -3.921], [0.0, 9.703, -3.921], [0.0, 4.158, -3.921], [3.921, 9.703, -3.921], [3.921, 4.158, -3.921], [3.921, 5.545, -1.96], [3.921, 0.0, -1.96], [0.0, 5.545, -1.96], [0.0, 0.0, -1.96], [1.96, 1.386, -1.96], [1.96, 6.931, -1.96], [5.881, 1.386, -1.96], [5.881, 6.931, -1.96], [5.881, 8.317, 0.0], [5.881, 2.772, 0.0], [1.96, 8.317, 0.0], [1.96, 2.772, 0.0], [3.921, 4.158, 0.0], [3.921, 9.703, 0.0], [0.0, 4.158, 0.0], [0.0, 9.703, 0.0], [0.0, 0.0, 1.96], [0.0, 5.545, 1.96], [3.921, 0.0, 1.96], [3.921, 5.545, 1.96], [5.881, 6.931, 1.96], [5.881, 1.386, 1.96], [1.96, 6.931, 1.96], [1.96, 1.386, 1.96], [1.96, 2.772, 3.921], [1.96, 8.317, 3.921], [5.881, 2.772, 3.921], [5.881, 8.317, 3.921], [0.0, 9.703, 3.921], [0.0, 4.158, 3.921], [3.921, 9.703, 3.921], [3.921, 4.158, 3.921], [3.983, 5.608, 5.815], [3.844, -0.056, 5.922], [-0.002, 5.497, 5.96], [-0.024, -0.016, 5.9], [1.95, 1.393, 5.851], [1.958, 6.881, 5.839], [5.819, 1.363, 5.927], [5.918, 7.003, 5.919], [7.803, 9.74, 7.914], [2.263, 2.831, 7.762], [4.073, 4.318, 7.793], [5.809, 8.417, 7.893], [3.755, 9.724, 7.964], [1.759, 8.174, 7.839], [5.977, 2.886, 7.858], [0.2, 4.326, 8.12], [0.265, 1.339, 8.907], [3.316, 1.023, 9.376], [1.372, 6.54, 9.602], [3.747, 5.877, 9.654], [5.783, 7.261, 9.925], [5.57, 2.016, 10.199], [1.754, 9.5, 10.485], [6.924, 4.834, 11.003], [1.822, 1.184, 11.485], [7.337, 0.303, 11.558], [3.527, 4.805, 11.77], [0.707, 7.223, 11.856], [1.537, 3.431, 11.983], [5.601, 8.872, 12.292], [3.158, 7.19, 12.533], [3.227, 10.708, 12.733], [4.741, 2.12, 12.925], [5.135, 5.133, 13.53], [6.832, 11.053, 13.994], [7.26, 3.467, 14.02], [7.104, 6.926, 13.961], [1.468, 8.922, 14.314], [1.857, 5.21, 14.31], [1.502, 1.482, 14.434], [3.79, 7.305, 15.411], [3.913, 10.807, 15.352], [3.804, 3.286, 15.626], [6.184, 8.941, 16.111], [6.145, 5.237, 16.184], [6.23, 1.574, 16.301], [0.783, 10.704, 16.748], [0.838, 3.5, 16.747], [0.782, 7.007, 16.658], [3.091, 1.503, 17.739], [3.082, 5.337, 17.856], [3.094, 8.943, 17.77], [5.423, 10.727, 18.694], [5.344, 3.468, 18.696], [5.318, 7.198, 18.915], [7.864, 1.539, 19.23], [7.782, 5.344, 19.163], [7.81, 8.923, 19.206], [2.19, 10.795, 20.348], [2.264, 3.502, 20.297], [2.337, 7.13, 20.362]]}}, {"contact_face": "(110)", "contact_strains_percent": [-5.3, -5.3], "area_angstrom2": 65.2, "formula": "Au24Ge39Si39Y24", "electron_barrier_eV": 0.78, "hole_barrier_eV": 0.26, "interface_energy_J_per_m2": 0.18, "k_mesh": [4, 4, 1], "largest_force_eV_per_angstrom": 0.055, "relaxation_settled": true, "thickest_mixed_layer_angstrom": 0.0, "contact_atoms": 48, "contact_atoms_over_3.6_angstrom_from_the_semiconductors": 32, "structure_from_the_learned_potential": {"lattice_angstrom": [[3.921, 5.545, 0.0], [-7.841, 5.545, 0.0], [1.36, -1.994, 42.332]], "species": ["Au", "Au", "Y", "Y", "Au", "Y", "Y", "Au", "Au", "Au", "Y", "Y", "Y", "Y", "Au", "Au", "Si", "Si", "Ge", "Ge", "Si", "Ge", "Ge", "Ge", "Si", "Si", "Ge", "Si", "Si", "Si", "Ge", "Si", "Ge", "Ge", "Si", "Si", "Si", "Ge", "Ge", "Ge", "Si", "Si", "Si", "Ge", "Ge", "Ge", "Si", "Si", "Si", "Ge", "Ge", "Ge", "Si", "Si", "Si", "Ge", "Ge", "Ge", "Si", "Si", "Si", "Ge", "Ge", "Ge", "Si", "Si", "Si", "Ge", "Ge", "Ge", "Si", "Si", "Si", "Ge", "Ge", "Ge", "Ge", "Ge", "Si", "Ge", "Si", "Si", "Si", "Ge", "Si", "Si", "Ge", "Ge", "Ge", "Si", "Ge", "Ge", "Si", "Si", "Au", "Au", "Y", "Y", "Y", "Y", "Au", "Au", "Au", "Y", "Y", "Au", "Y", "Y", "Au", "Au", "Au", "Au", "Au", "Au", "Y", "Y", "Y", "Y", "Au", "Au", "Au", "Au", "Y", "Y", "Y", "Y"], "cartesian_positions_angstrom": [[-1.476, 3.903, -17.422], [-3.433, 9.434, -17.369], [1.378, 4.32, -17.162], [-4.5, 4.339, -17.169], [0.874, 7.16, -16.58], [-2.022, 6.662, -16.627], [-0.074, 1.127, -16.588], [-5.01, 7.125, -16.508], [-0.978, 8.563, -14.616], [1.005, 2.991, -14.547], [-1.954, 3.591, -14.424], [-3.98, 9.012, -14.414], [0.647, 5.93, -13.896], [-5.336, 5.801, -13.68], [-2.459, 6.36, -13.585], [-0.476, 0.811, -13.482], [-1.979, 8.359, -11.981], [-5.876, 8.373, -11.982], [-3.716, 4.091, -11.846], [-0.133, 4.089, -11.787], [-1.89, 2.429, -11.76], [-3.943, 9.932, -11.707], [-5.821, 6.968, -9.934], [-1.964, 6.994, -9.898], [-3.872, 5.526, -9.889], [-0.072, 5.5, -9.826], [1.921, 6.842, -9.692], [-7.797, 5.6, -9.701], [-5.86, 8.321, -7.914], [-1.941, 8.316, -7.878], [-3.919, 4.192, -7.868], [-1.985, 2.773, -7.812], [-0.013, 4.139, -7.852], [-3.89, 9.697, -7.803], [-3.921, 5.556, -5.89], [-7.833, 5.556, -5.867], [-0.002, 5.528, -5.886], [-1.948, 6.933, -5.9], [-5.875, 6.952, -5.914], [1.953, 6.921, -5.868], [-1.96, 8.317, -3.921], [-5.881, 8.317, -3.921], [-1.96, 2.772, -3.921], [-3.921, 4.158, -3.921], [-3.921, 9.703, -3.921], [0.0, 4.158, -3.921], [-3.921, 5.545, -1.96], [0.0, 0.0, -1.96], [0.0, 5.545, -1.96], [-1.96, 6.931, -1.96], [-5.881, 6.931, -1.96], [1.96, 6.931, -1.96], [-1.96, 8.317, 0.0], [-5.881, 8.317, 0.0], [-1.96, 2.772, 0.0], [-3.921, 4.158, 0.0], [-3.921, 9.703, 0.0], [0.0, 4.158, 0.0], [-3.921, 5.545, 1.96], [-7.841, 5.545, 1.96], [0.0, 5.545, 1.96], [-1.96, 6.931, 1.96], [-5.881, 6.931, 1.96], [1.96, 6.931, 1.96], [-1.96, 8.317, 3.921], [1.96, 2.772, 3.921], [-1.96, 2.772, 3.921], [-3.921, 4.158, 3.921], [-3.921, 9.703, 3.921], [0.0, 4.158, 3.921], [-3.926, 5.554, 5.89], [-7.839, 5.554, 5.867], [-0.008, 5.526, 5.887], [-1.953, 6.931, 5.899], [-5.881, 6.949, 5.912], [1.947, 6.918, 5.866], [-3.9, 9.693, 7.803], [-0.026, 4.134, 7.851], [-1.996, 2.768, 7.81], [-3.929, 4.186, 7.865], [-1.95, 8.311, 7.877], [-5.87, 8.319, 7.911], [-3.893, 11.138, 9.702], [1.904, 6.832, 9.688], [-0.086, 5.491, 9.828], [-3.885, 5.521, 9.885], [-1.976, 6.987, 9.898], [-5.836, 6.958, 9.927], [-3.964, 9.919, 11.704], [-1.918, 2.418, 11.754], [-0.155, 4.066, 11.782], [-3.734, 4.086, 11.841], [-5.892, 8.36, 11.972], [-1.999, 8.352, 11.98], [-0.513, 0.793, 13.487], [-2.497, 6.332, 13.574], [-5.377, 5.789, 13.674], [0.608, 5.919, 13.882], [-4.011, 8.996, 14.416], [-1.984, 3.57, 14.427], [0.972, 2.982, 14.538], [-1.011, 8.546, 14.599], [-5.033, 7.104, 16.494], [-0.084, 1.103, 16.577], [-2.037, 6.644, 16.611], [0.846, 7.148, 16.565], [-4.552, 4.323, 17.166], [1.328, 4.304, 17.161], [-3.511, 9.393, 17.408], [-1.552, 3.869, 17.45], [0.47, 2.432, 19.257], [-3.829, 4.728, 20.114], [2.051, 4.721, 20.094], [-1.488, 7.989, 19.26], [-6.853, 5.196, 20.036], [-2.4, 2.007, 19.568], [-4.361, 7.551, 19.556], [-0.971, 5.209, 20.056], [-6.182, 5.756, 23.012], [-2.033, 3.242, 22.353], [-3.998, 8.774, 22.346], [-0.294, 5.775, 23.013], [-5.002, 2.986, 22.219], [-1.318, 0.344, 22.797], [-3.284, 5.889, 22.834], [0.889, 2.983, 22.209]]}, "structure_relaxed_in_r2scan": {"lattice_angstrom": [[3.921, 5.545, 0.0], [-7.841, 5.545, 0.0], [1.386, -2.006, 42.393]], "species": ["Au", "Au", "Y", "Y", "Au", "Y", "Y", "Au", "Au", "Au", "Y", "Y", "Y", "Y", "Au", "Au", "Si", "Si", "Ge", "Ge", "Si", "Ge", "Ge", "Ge", "Si", "Si", "Ge", "Si", "Si", "Si", "Ge", "Si", "Ge", "Ge", "Si", "Si", "Si", "Ge", "Ge", "Ge", "Si", "Si", "Si", "Ge", "Ge", "Ge", "Si", "Si", "Si", "Ge", "Ge", "Ge", "Si", "Si", "Si", "Ge", "Ge", "Ge", "Si", "Si", "Si", "Ge", "Ge", "Ge", "Si", "Si", "Si", "Ge", "Ge", "Ge", "Si", "Si", "Si", "Ge", "Ge", "Ge", "Ge", "Ge", "Si", "Ge", "Si", "Si", "Si", "Ge", "Si", "Si", "Ge", "Ge", "Ge", "Si", "Ge", "Ge", "Si", "Si", "Au", "Au", "Y", "Y", "Y", "Y", "Au", "Au", "Au", "Y", "Y", "Au", "Y", "Y", "Au", "Au", "Au", "Au", "Au", "Au", "Y", "Y", "Y", "Y", "Au", "Au", "Au", "Au", "Y", "Y", "Y", "Y"], "cartesian_positions_angstrom": [[-1.52, 3.95, -17.443], [-3.449, 9.436, -17.384], [1.345, 4.346, -17.14], [-4.516, 4.482, -17.172], [0.955, 7.214, -16.521], [-1.909, 6.733, -16.643], [-0.021, 1.124, -16.582], [-4.961, 7.212, -16.401], [-0.946, 8.708, -14.645], [1.009, 3.03, -14.519], [-1.936, 3.671, -14.394], [-3.953, 9.056, -14.366], [0.643, 5.99, -13.884], [-5.318, 5.874, -13.579], [-2.39, 6.467, -13.686], [-0.473, 0.851, -13.427], [-2.042, 8.278, -11.945], [-5.875, 8.388, -11.928], [-3.792, 3.989, -11.891], [-0.115, 4.117, -11.792], [-1.863, 2.448, -11.741], [-3.955, 9.931, -11.672], [-5.82, 6.943, -9.904], [-2.002, 6.946, -9.868], [-3.897, 5.455, -9.893], [-0.072, 5.497, -9.81], [1.918, 6.84, -9.685], [-7.806, 5.597, -9.668], [-5.859, 8.317, -7.894], [-1.962, 8.285, -7.858], [-3.94, 4.155, -7.861], [-1.992, 2.762, -7.806], [-0.02, 4.128, -7.848], [-3.894, 9.69, -7.786], [-3.929, 5.538, -5.893], [-7.838, 5.552, -5.86], [-0.002, 5.52, -5.884], [-1.957, 6.915, -5.886], [-5.876, 6.944, -5.904], [1.949, 6.919, -5.863], [-1.96, 8.317, -3.921], [-5.881, 8.317, -3.921], [-1.96, 2.772, -3.921], [-3.921, 4.158, -3.921], [-3.921, 9.703, -3.921], [0.0, 4.158, -3.921], [-3.921, 5.545, -1.96], [0.0, 0.0, -1.96], [0.0, 5.545, -1.96], [-1.96, 6.931, -1.96], [-5.881, 6.931, -1.96], [1.96, 6.931, -1.96], [-1.96, 8.317, 0.0], [-5.881, 8.317, 0.0], [-1.96, 2.772, 0.0], [-3.921, 4.158, 0.0], [-3.921, 9.703, 0.0], [0.0, 4.158, 0.0], [-3.921, 5.545, 1.96], [-7.841, 5.545, 1.96], [0.0, 5.545, 1.96], [-1.96, 6.931, 1.96], [-5.881, 6.931, 1.96], [1.96, 6.931, 1.96], [-1.96, 8.317, 3.921], [1.96, 2.772, 3.921], [-1.96, 2.772, 3.921], [-3.921, 4.158, 3.921], [-3.921, 9.703, 3.921], [0.0, 4.158, 3.921], [-3.93, 5.537, 5.89], [-7.839, 5.55, 5.86], [-0.004, 5.518, 5.884], [-1.958, 6.913, 5.883], [-5.878, 6.941, 5.902], [1.948, 6.916, 5.861], [-3.896, 9.686, 7.786], [-0.021, 4.122, 7.844], [-1.993, 2.756, 7.806], [-3.94, 4.152, 7.856], [-1.962, 8.283, 7.854], [-5.86, 8.313, 7.89], [-3.884, 11.136, 9.669], [1.915, 6.831, 9.684], [-0.074, 5.485, 9.808], [-3.897, 5.455, 9.883], [-1.999, 6.941, 9.861], [-5.819, 6.939, 9.899], [-3.949, 9.919, 11.671], [-1.867, 2.438, 11.74], [-0.11, 4.099, 11.788], [-3.783, 3.997, 11.881], [-5.868, 8.374, 11.926], [-2.035, 8.28, 11.931], [-0.485, 0.829, 13.439], [-2.397, 6.438, 13.646], [-5.333, 5.857, 13.573], [0.625, 5.973, 13.877], [-3.949, 9.04, 14.373], [-1.932, 3.65, 14.391], [1.022, 3.002, 14.53], [-0.942, 8.669, 14.628], [-4.955, 7.159, 16.416], [-0.035, 1.106, 16.575], [-1.94, 6.699, 16.609], [0.938, 7.183, 16.528], [-4.543, 4.43, 17.175], [1.308, 4.322, 17.165], [-3.508, 9.412, 17.424], [-1.577, 3.911, 17.47], [0.467, 2.464, 19.265], [-3.896, 4.757, 20.177], [1.992, 4.72, 20.159], [-1.458, 8.027, 19.252], [-6.91, 5.235, 20.056], [-2.388, 1.999, 19.579], [-4.358, 7.562, 19.559], [-1.025, 5.243, 20.07], [-6.216, 5.751, 23.105], [-2.072, 3.279, 22.301], [-4.04, 8.806, 22.29], [-0.332, 5.802, 23.057], [-5.059, 3.022, 22.275], [-1.362, 0.401, 22.849], [-3.334, 5.928, 22.877], [0.85, 3.027, 22.275]]}}], "notes_on_the_results": {"notes": ["in 1 of its 2 cells the two crystals have mixed, so the interface isn't abrupt: the barrier there is that of the mixed layer found, and not of the contact's own crystal and face, and the interface energy includes the heat of that reaction, as far as this thin cell and short search let it go", "the search could add or remove atoms at the chemical potentials given, as if from a reservoir, and the interface energy includes what that gained; had the two crystals been their only source, with pure elements left over, the same cells would give 0.56 J/m², or less if those elements reacted in turn"]}, "run_times": ["structure search with the learned potential PET-MAD, 2 runs (126 to 147 atoms): 585 to 598 s each on 16 vCPUs (AMD EPYC).", "r²SCAN relaxation in our DFT code, 2 runs (126 to 147 atoms): 119 to 147 s each on 16 vCPUs (AMD EPYC).", "r²SCAN single point in our DFT code (147 atoms): 350 s on 16 vCPUs (AMD EPYC).", "r²SCAN single point in our DFT code (126 atoms): 171 s on 16 vCPUs (AMD EPYC)."]}